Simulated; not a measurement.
{"formula": "HfZr6Al", "space_group": "P4/mmm", "property": "optical response and colour of a metal", "method": {"name": "r²SCAN", "program": "dft", "known_error": "In our tests on 21 metals, its reflectance near 633 nm missed the measured one by 4 percentage points in the median, but by 19 to 28 in copper, TiN and AuAl₂, and in an earlier test by 38 in VN."}, "notes": ["The spectrum is that of independent particles, without local fields or spin–orbit coupling. The free electrons' damping isn't calculated, but taken as 0.1 eV. The transitions between bands are smeared by 0.1 eV, and their lifetimes, which would smooth peaks and dips, are left out.", "A reflectance is a flat surface's at normal incidence, and the colour is that of its mirror reflection in daylight. They and ε are means over polarisations. The film is free-standing and has that mean ε, and the sunlight is AM1.5G. The sphere is far smaller than the wavelength, and a value for a range is a mean over photon energy.", "The lowest plasmon is taken as the first energy at which ε₁ rises through zero with an ε₂ under 2, or under 5 if that zero is sharp. The strongest peak of energy loss can lie far higher. Over 8 eV ε₁ often grazes zero, so the plasmon can be many eV wide, and another zero could have counted. Its energy hasn't been tested against measurement."], "structure": {"cell": {"a": 6.435, "c": 4.271}, "sites": [["Hf", "1a", 0, 0, 0], ["Zr", "2f", 0, 0.5, 0], ["Zr", "4k", 0.2559, 0.2559, 0.5], ["Al", "1c", 0.5, 0.5, 0]], "relaxed_in": "r²SCAN", "starting_structure": "a calculated one from the Alexandria database"}, "values": {"unscreened_plasma_energy_of_free_electrons_eV": 3.32, "least_unscreened_plasma_energy_over_polarisations_eV": 2.79, "polarisation_of_plasmon_and_onset": "across c", "lowest_plasmon_eV": 16.21, "interband_onset_eV": null, "reflectance_percent": {"450 nm": 52, "550 nm": 62, "633 nm": 65, "650 nm": 66}, "permittivity_at_633_nm": {"ε1": -10, "ε2": 24}, "interband_ε2": {"0.5 eV": 97, "0.75 eV": 72, "1 eV": 50, "1.25 eV": 35, "1.5 eV": 32, "2 eV": 23, "3 eV": 15, "5 eV": 7.3}, "plasmonic_quality_−ε1/ε2_at_633_nm": 0.42, "colour_CIELAB": {"L*": 82, "a*": 1, "b*": 9, "C*": 9}, "sunlight_absorbed_by_an_opaque_piece_percent": 36, "daylight_through_a_10_nm_film_percent": 24, "width_of_hyperbolic_range_eV": 0.0, "absorption_of_a_small_sphere_in_water_um2_per_um3": {"400 to 700 nm": 15, "700 to 1350 nm": 4.1}, "mean_interband_ε2_from_800_to_2500_nm": 54}, "ground_state": {"method": "r²SCAN", "program": "dft", "energy_above_hull_meV_per_atom": 65, "magnetic_order": "none"}, "notes_on_the_results": {"notes": ["The free electrons' plasma energy is 3.32 eV (3.6 across c and 2.8 along c). The plasmon is given for light polarised across c, where the crystal conducts best. With the transitions between bands, the lowest plasmon lies at 16.21 eV, where that polarisation's ε₁ rises through zero and ε₂, with the free electrons' part, is 0.43.", "For light polarised across c, the ε₂ of the transitions between bands is already over 1 at 0.3 eV, the lowest energy that is looked at, so no onset is given. A clear window, in which it stays under 1 just above the plasmon, is looked for only where the plasmon lies under 5 eV.", "At 633 nm, depending on the polarisation, it reflects 68% across c and 61% along c, a contrast of 7 points.", "The absorption of a small sphere of it in water has no strong, clear peak between 0.5 and 5 eV, but rises to 72 μm² per μm³ by 5 eV. The sphere's plasmon needs ε₁ near −3.5 and a small ε₂.", "From 2.48 eV to 2.71 eV, ε₁ is negative for one polarisation and positive for another. But to count as hyperbolic it has to be larger in size than ε₂ in both, and no such range is 0.05 eV wide. Within that stretch it comes nearest at 2.60 eV, where ε is −3.1 + 14i across c and 1.2 + 17i along c."]}, "run_times": {"this_property": ["r²SCAN single point with independent-particle optics (8 atoms, 320 k-points, 80-point k-mesh for the optics, 140 bands, k·p interpolation between the k-points): 70 s on 4 vCPUs (AMD EPYC)."]}}